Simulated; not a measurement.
{"property": "hyperfine couplings of a paramagnetic defect, as ESR and ENDOR would see them", "host": "quartz-type GeO₂", "formula": "GeO2", "defect": "F on a site of O next to F on a site of O", "symbol": "F_O–F_O", "charge": 1, "spin_S": "1/2", "method": "Every coupling is calculated by DFT, and not measured, in the plane-wave PAW program VASP 6.6.1 (a patched build), with the tensors as in Szász, Hornos, Marsman and Gali (Phys. Rev. B 88, 075202). Each is under its method's name: the screened hybrid HSE06; DD-PBE0, an unscreened hybrid with a share of 1/ε∞ = 0.339 of exact exchange (with ε∞ from r²SCAN in our DFT code); the meta-GGA r²SCAN; or the GGA PBEsol. With less exact exchange a trapped carrier tends to spread further. The cell has 126 sites, on r²SCAN's lattice from our DFT code, with the Γ point alone, a cutoff of 400 eV and the PAW files F, Ge_d_GW and O. The starting structure and the spin came from an earlier search over sites, shapes and spins, in r²SCAN and HSE06 in our DFT code. HSE06 relaxed it at that spin, aiming at forces under 0.05 eV/Å. Each method was then made self-consistent at that one structure and spin, from HSE06's orbitals. The contact term includes VASP's perturbative term for the core's polarisation at F and O, which VASP finds with a GGA's potential in every method. It leaves out the frozen core's polarisation at Ge. The calculation is scalar-relativistic, with no spin–orbit coupling, and so has no g shift and no orbital term. It has no vibrations either. Nuclear spins, moments and abundances are from EasySpin's table, after Stone (IAEA INDC(NDS)-0658 and 0650).", "lab_check": "For nuclei other than transition-metal guests' own, the method passed its check against 73 measured couplings of 45 centres: HSE06's median error in a coupling's size was 7%, with 65 within 30%. DD-PBE0's was 7%, r²SCAN's 10% and PBEsol's 19%. HSE06's median error in 16 measured quadrupole couplings' sizes was 8%, and 58 of 71 centres had the point group of their source's model. Signs weren't checked, and many of the measured values were read from abstracts or from others' tables. Another 8 measured centres have no finished calculation.", "known_error": "In tests in HSE06 on a few centres, the largest coupling of the atom with the most spin changed by up to 7% in a cell twice as large (5 centres, in SiC, AlN, Si₃N₄ and HfO₂), by up to 3% with a higher cutoff and finer grids (9 centres), and by under 1% when relaxed further (10). In the first two of those tests, weaker couplings changed by up to 11% and 6%. All of those were at the Γ point. For five more centres in smaller cells of InGaZnO₄, In₂O₃ and ZnO, three of them at a mean-value point, the higher cutoff and finer grids changed none by over 4%. In narrower gaps the spin reaches further, and the errors are larger: for Se⁺ in Si, in PBEsol, 512 sites on a mesh changed the nearest Si's coupling by about 20%, and a weaker one by over a factor of two. Each PAW file was tested on a few small radicals or free ions, against all-electron X2C in PySCF in the same functional, with the coupling's operator by our own code. Each isotope below has VASP's error in a for the worst test with s-like spin, and for the worst with pure p or d spin, whose a comes from polarisation alone, where there was such a test. Those errors are percentages of the all-electron HSE06 value, and a positive one lies on the side away from zero. With p or d spin, much of r²SCAN's and PBEsol's difference from HSE06 in a is this error in the core's treatment, so b and the atoms' spins compare the functionals more fairly. The field gradients weren't tested in that way. Quadrupole couplings of B, Zn, Ga, Ge and In may be somewhat off. Searching 61 defects again, with three times the random moves, found a lower state at 7 of their 183 stable charges (4%).", "definitions": "Couplings are for H = S·A·I, with the state's whole spin S, and include the sign of the isotope's magnetic moment. The isotropic part a is the contact term. The axial part b is half of the dipolar principal value of largest size, so an axial tensor has a + 2b along its axis and a − b across it. At g = 2, 28.0 MHz splits a line by 1 mT. Vzz is the electric field gradient's principal value of largest size, and η is |Vxx − Vyy|/|Vzz|. In the methods other than HSE06, b and Vzz are from the principal values whose axes lie nearest to HSE06's. An atom's spin is the net spin, in electrons, of all the space that is nearer to it than to any other atom, so a vacancy's is shared among its neighbours. The parts by angular momentum are those within its PAW sphere, which misses much of a diffuse orbital and can take in some of a neighbour's. Places are in Å from the defect's middle. They and the axes are in the Cartesian frame of the primitive cell below. A small v is a vacancy.", "notes": ["In the search this charge was never the lowest, at any Fermi level in the gap, so it would be seen only out of equilibrium, as after light or irradiation."], "structure_in_HSE06": {"in_words": "One Ge lies between the sites, with 3 O at 1.73 to 2.08 Å and 1 F at 2.18 Å. One F lies on a 2-fold site of O, with 1 Ge at 1.72 Å. One F lies 0.41 Å from a 2-fold site of O, with 2 Ge at 1.79 to 2.18 Å. A 4-fold site of Ge is empty, 1.40 Å from the Ge, 1.82 Å from the F and 1.93 Å from the F. A host's atom between the sites, with an empty site beside it, has sometimes just swung aside, with its bonds whole.", "atoms_as_element_x_y_z_spin": ["Ge -0.42 1.08 -0.93 0.52", "F -0.54 -1.07 1.45 0.00", "F 1.40 -0.06 -0.55 0.10", "Ge 0.47 -2.36 1.95 0.00", "O -0.97 1.78 0.55 0.07", "O -1.31 -0.34 -1.43 0.08", "Ge 2.32 -0.55 -2.01 0.00", "O -1.14 2.48 -2.29 0.09"]}, "spin_on_all_atoms_by_element": {"HSE06": {"F": 0.1, "Ge": 0.56, "O": 0.34}, "DD-PBE0": {"F": 0.1, "Ge": 0.57, "O": 0.33}, "r²SCAN": {"F": 0.1, "Ge": 0.55, "O": 0.35}, "PBEsol": {"F": 0.11, "Ge": 0.51, "O": 0.39}}, "isotopes": {"¹⁹F": {"I": "1/2", "γ/2π_MHz/T": 40.078, "natural_abundance_percent": 100.0, "tests_on_radicals": {"with s-like spin": {"all_electron_a_in_HSE06_MHz": 999, "VASP's_error_percent": {"HSE06": -1, "r²SCAN": 7, "PBEsol": 0}}, "with pure p spin": {"all_electron_a_in_HSE06_MHz": 153, "VASP's_error_percent": {"HSE06": 32, "r²SCAN": 205, "PBEsol": 59}}, "VASP's_error_in_b_in_HSE06_percent": 1}}, "⁷³Ge": {"I": "9/2", "γ/2π_MHz/T": -1.49, "Q_barn": -0.19, "natural_abundance_percent": 7.73, "tests_on_radicals": {"with s-like spin": {"all_electron_a_in_HSE06_MHz": -209, "VASP's_error_percent": {"HSE06": -3, "r²SCAN": -4, "PBEsol": 0}}, "with pure p spin": {"all_electron_a_in_HSE06_MHz": -60.2, "VASP's_error_percent": {"HSE06": -12, "r²SCAN": -18, "PBEsol": 1}}, "VASP's_error_in_b_in_HSE06_percent": -1}}, "¹⁷O": {"I": "5/2", "γ/2π_MHz/T": -5.774, "Q_barn": -0.0256, "natural_abundance_percent": 0.038, "tests_on_radicals": {"with s-like spin": {"all_electron_a_in_HSE06_MHz": -275, "VASP's_error_percent": {"HSE06": 3, "r²SCAN": 15, "PBEsol": 6}}, "with pure p spin": {"all_electron_a_in_HSE06_MHz": -58.8, "VASP's_error_percent": {"HSE06": 5, "r²SCAN": 69, "PBEsol": 19}}, "VASP's_error_in_b_in_HSE06_percent": 2}}}, "about_the_shells": "No symmetry was imposed on the runs. The approximate point group has those of the crystal's operations that keep the nearby atoms within 0.07 Å (0.2 Å in a flexible network, if its bonds match), and the main spins and their couplings within 15%, in HSE06 or on a mesh if one was run. Spins and tensors are averaged over it, since the supercell and its k-point often have less symmetry than the defect. Where they split like nuclei by more than that, the group found is too low. A shell is the nuclei of one element that lie about as far from the defect's middle and whose principal values match within about 5% of the largest, by symmetry or by chance. Its values are their mean, and its place, neighbours and axis are those of one of them. Only the defect's own atoms, those with the most spin and the most strongly coupled are given, and none that lies nearly as close to the defect's image in the next cell. The values are for one frozen structure, whose spin can be gathered on fewer atoms than ESR finds. A real centre that hops or tunnels between like distortions shows their average, and one on another of the host's sites may differ.", "approximate_point_group": "C1", "shells": [{"nucleus": "¹⁹F", "count": 1, "role": "the defect's own", "place_Å": "1.40 -0.06 -0.55", "from_the_nearest_atom_with_the_most_spin_Å": 2.18, "neighbours": "1 Ge at 1.79 Å", "spin_on_each_atom": {"HSE06": 0.103, "DD-PBE0": 0.102, "r²SCAN": 0.102, "PBEsol": 0.105}, "spin_in_its_sphere_in_HSE06": {"s": 0.008, "p": 0.066}, "isotropic_a_MHz": {"HSE06": 755, "DD-PBE0": 782, "r²SCAN": 763, "PBEsol": 667}, "core's_part_of_a_in_HSE06_MHz": -94.4, "axial_b_MHz": {"HSE06": 152, "DD-PBE0": 152, "r²SCAN": 155, "PBEsol": 152}, "principal_values_in_HSE06_MHz": [1059, 604, 601], "axis_of_b_in_HSE06": "0.67 -0.64 0.36"}, {"nucleus": "⁷³Ge", "count": 1, "role": "the defect's own and the one with the most spin in HSE06", "place_Å": "-0.42 1.08 -0.93", "neighbours": "3 O at 1.73 to 2.08 Å", "spin_on_each_atom": {"HSE06": 0.52, "DD-PBE0": 0.533, "r²SCAN": 0.506, "PBEsol": 0.457}, "spin_in_its_sphere_in_HSE06": {"s": 0.276, "p": 0.151, "d": 0.003}, "isotropic_a_MHz": {"HSE06": -994, "DD-PBE0": -1020, "r²SCAN": -967, "PBEsol": -897}, "axial_b_MHz": {"HSE06": -17.2, "DD-PBE0": -18.0, "r²SCAN": -16.6, "PBEsol": -14.1}, "principal_values_in_HSE06_MHz": [-1029, -978, -977], "axis_of_b_in_HSE06": "0.90 0.27 -0.35", "quadrupole_coupling_eQVzz/h_MHz": {"HSE06": -85.9, "DD-PBE0": -89.2, "r²SCAN": -82.1, "PBEsol": -75.0}, "η_in_HSE06": 0.1}, {"nucleus": "¹⁹F", "count": 1, "role": "the defect's own", "place_Å": "-0.54 -1.07 1.45", "from_the_nearest_atom_with_the_most_spin_Å": 3.2, "neighbours": "1 Ge at 1.72 Å", "spin_on_each_atom": {"HSE06": 0.0, "DD-PBE0": 0.0, "r²SCAN": 0.0, "PBEsol": 0.001}, "isotropic_a_MHz": {"HSE06": 4.35, "DD-PBE0": 3.66, "r²SCAN": 4.68, "PBEsol": 7.35}, "core's_part_of_a_in_HSE06_MHz": -0.12, "axial_b_MHz": {"HSE06": 1.56, "DD-PBE0": 1.55, "r²SCAN": 1.47, "PBEsol": 1.53}, "principal_values_in_HSE06_MHz": [7.48, 2.87, 2.7], "axis_of_b_in_HSE06": "-0.23 -0.59 0.77"}, {"nucleus": "¹⁷O", "count": 1, "place_Å": "-0.97 1.78 0.55", "from_the_nearest_atom_with_the_most_spin_Å": 1.73, "neighbours": "2 Ge at 1.73 to 1.74 Å", "spin_on_each_atom": {"HSE06": 0.068, "DD-PBE0": 0.067, "r²SCAN": 0.066, "PBEsol": 0.07}, "spin_in_its_sphere_in_HSE06": {"s": 0.015, "p": 0.045}, "isotropic_a_MHz": {"HSE06": -136, "DD-PBE0": -136, "r²SCAN": -135, "PBEsol": -136}, "core's_part_of_a_in_HSE06_MHz": 5.0, "axial_b_MHz": {"HSE06": -10.4, "DD-PBE0": -10.4, "r²SCAN": -10.4, "PBEsol": -10.1}, "principal_values_in_HSE06_MHz": [-157, -126, -126], "axis_of_b_in_HSE06": "-0.61 0.29 0.73", "quadrupole_coupling_eQVzz/h_MHz": {"HSE06": -9.04, "DD-PBE0": -9.05, "r²SCAN": -8.81, "PBEsol": -8.83}, "η_in_HSE06": 0.07}, {"nucleus": "¹⁷O", "count": 1, "place_Å": "-1.14 2.48 -2.29", "from_the_nearest_atom_with_the_most_spin_Å": 2.08, "neighbours": "3 Ge at 1.82 to 2.08 Å", "spin_on_each_atom": {"HSE06": 0.09, "DD-PBE0": 0.09, "r²SCAN": 0.09, "PBEsol": 0.09}, "spin_in_its_sphere_in_HSE06": {"s": 0.013, "p": 0.062}, "isotropic_a_MHz": {"HSE06": -118, "DD-PBE0": -120, "r²SCAN": -120, "PBEsol": -112}, "core's_part_of_a_in_HSE06_MHz": 8.86, "axial_b_MHz": {"HSE06": -13.1, "DD-PBE0": -13.2, "r²SCAN": -13.1, "PBEsol": -12.2}, "principal_values_in_HSE06_MHz": [-144, -105, -104], "axis_of_b_in_HSE06": "-0.61 0.66 -0.45", "quadrupole_coupling_eQVzz/h_MHz": {"HSE06": 7.5, "DD-PBE0": 7.5, "r²SCAN": 7.3, "PBEsol": 7.34}, "η_in_HSE06": 0.46}, {"nucleus": "¹⁷O", "count": 1, "place_Å": "-1.31 -0.34 -1.43", "from_the_nearest_atom_with_the_most_spin_Å": 1.75, "neighbours": "2 Ge at 1.75 Å", "spin_on_each_atom": {"HSE06": 0.082, "DD-PBE0": 0.081, "r²SCAN": 0.08, "PBEsol": 0.084}, "spin_in_its_sphere_in_HSE06": {"s": 0.009, "p": 0.063}, "isotropic_a_MHz": {"HSE06": -75.9, "DD-PBE0": -77.2, "r²SCAN": -76.5, "PBEsol": -73.4}, "core's_part_of_a_in_HSE06_MHz": 9.53, "axial_b_MHz": {"HSE06": -13.8, "DD-PBE0": -13.8, "r²SCAN": -13.7, "PBEsol": -13.3}, "principal_values_in_HSE06_MHz": [-104, -62.5, -61.7], "axis_of_b_in_HSE06": "0.58 0.82 -0.03", "quadrupole_coupling_eQVzz/h_MHz": {"HSE06": -7.36, "DD-PBE0": -7.39, "r²SCAN": -7.17, "PBEsol": -7.17}, "η_in_HSE06": 0.73}, {"nucleus": "⁷³Ge", "count": 1, "place_Å": "-2.05 2.02 1.90", "from_the_nearest_atom_with_the_most_spin_Å": 3.39, "neighbours": "4 O at 1.73 to 1.74 Å", "spin_on_each_atom": {"HSE06": 0.017, "DD-PBE0": 0.016, "r²SCAN": 0.018, "PBEsol": 0.019}, "spin_in_its_sphere_in_HSE06": {"s": 0.009, "p": 0.013, "d": 0.002}, "isotropic_a_MHz": {"HSE06": -30.5, "DD-PBE0": -28.5, "r²SCAN": -34.2, "PBEsol": -37.5}, "axial_b_MHz": {"HSE06": -1.63, "DD-PBE0": -1.63, "r²SCAN": -1.59, "PBEsol": -1.57}, "principal_values_in_HSE06_MHz": [-33.7, -28.9, -28.8], "axis_of_b_in_HSE06": "-0.59 0.21 0.78", "quadrupole_coupling_eQVzz/h_MHz": {"HSE06": 16.1, "DD-PBE0": 16.4, "r²SCAN": 15.5, "PBEsol": 15.1}, "η_in_HSE06": 0.99}, {"nucleus": "¹⁷O", "count": 1, "place_Å": "1.13 3.70 -1.30", "from_the_nearest_atom_with_the_most_spin_Å": 3.07, "neighbours": "2 Ge at 1.74 to 1.76 Å", "spin_on_each_atom": {"HSE06": 0.027, "DD-PBE0": 0.027, "r²SCAN": 0.028, "PBEsol": 0.03}, "spin_in_its_sphere_in_HSE06": {"s": 0.002, "p": 0.013}, "isotropic_a_MHz": {"HSE06": -16.1, "DD-PBE0": -16.2, "r²SCAN": -18.5, "PBEsol": -16.2}, "core's_part_of_a_in_HSE06_MHz": 1.95, "axial_b_MHz": {"HSE06": -2.95, "DD-PBE0": -2.89, "r²SCAN": -3.31, "PBEsol": -3.21}, "principal_values_in_HSE06_MHz": [-22.0, -13.2, -13.0], "axis_of_b_in_HSE06": "0.33 0.92 -0.22", "quadrupole_coupling_eQVzz/h_MHz": {"HSE06": -7.44, "DD-PBE0": -7.48, "r²SCAN": -7.17, "PBEsol": -7.14}, "η_in_HSE06": 0.55}], "agreement_between_methods": {"about": "Each is against HSE06. The overlap is 1 − Σ|s − s′|/Σ(|s| + |s′|) over all atoms, and is 1 where their spins are the same. The counts and the mean are over the shells above that have a principal value of 5 MHz or more in HSE06, and the mean is of the changes' sizes, in the principal value whose axis lies nearest to that of HSE06's largest.", "DD-PBE0": {"overlap_of_the_atoms'_spins": 0.99, "shells_with_the_same_sign_of_a": "8 of 8", "same_strongest_shell": true, "mean_change_in_the_largest_principal_value_percent": 3}, "r²SCAN": {"overlap_of_the_atoms'_spins": 0.98, "shells_with_the_same_sign_of_a": "8 of 8", "same_strongest_shell": true, "mean_change_in_the_largest_principal_value_percent": 4}, "PBEsol": {"overlap_of_the_atoms'_spins": 0.94, "shells_with_the_same_sign_of_a": "8 of 8", "same_strongest_shell": true, "mean_change_in_the_largest_principal_value_percent": 11}}, "host_crystal": {"space_group": "P3_121", "primitive_cell_Å": ["4.9873 0.0000 0.0000", "-2.4936 4.3191 0.0000", "0.0000 0.0000 5.6746"], "supercell_matrix": [[0, 1, -2], [2, -1, 0], [-3, -2, 0]], "nearest_image_Å": 12.4}, "run_times": ["a rough start in PBEsol or PBEsol+U, an HSE06 relaxation, and the couplings in HSE06 and then in the three other methods, in VASP (126 atoms): 6,336 s on 16 vCPUs (AMD EPYC)."]}